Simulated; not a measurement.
{"formula": "BaAg2GeSe4", "space_group": "I222", "property": "point defect", "of": {"defect": "interstitial H"}, "method": {"name": "r²SCAN+rVV10 supercell at one k-point, searched from several starting structures in PBEsol, corrected for its size, and set against HSE06's band edges", "program": "VASP 6.6.1, with our DFT code for the band edges and the permittivity, and pydefect 0.10.1 for the correction", "known_error": "Hydrogen's levels were 0.07 eV from measured ones on average in eight semiconductors; formation energies were 0.5 eV off for Schottky and Frenkel pairs, nearly all in halides, and a like calculation of neutral oxygen vacancies was 0.8 eV off."}, "notes": ["Charges from +1 to −1 were calculated, in a supercell of 48 atoms whose images lie 11.0 Å apart. There, at one mean-value k-point, away from Γ, VASP relaxed eleven defect structures with PBEsol, and then, with r²SCAN+rVV10, the best at each charge that the defect held. A relaxation stops, often at its first step in the second functional, once it is predicted to gain under 4 meV more in the first or 8 meV in the second, and that gain is counted. One that runs out of steps may have up to 50 meV left. The size correction (after Kumagai and Oba) uses a static permittivity of 10.3 to 14.1 by axis, from our DFT code's perturbation theory with r²SCAN. That functional gives this crystal a direct gap of only 0.42 eV, so the permittivity is a rough one, from a coarse k-mesh that avoids the points of high symmetry.", "H₂ is taken as no richer than at 1000 K and 1 bar, and all else is at 0 K.", "The remaining notes are on the crystal's structure and ground state.", "r²SCAN+rVV10 puts Cu's and Ag's filled d levels too high, so such a compound's gap is typically 0.6 to 1.1 eV too narrow, and can close."], "caution": "Some of these results are doubtful; see the notes after them.", "values": {"host_band_gap_eV": 0.92, "stable_charges": [1, 0, -1], "transition_levels": [{"charges": "+1/0", "above_valence_band_eV": 0.0, "below_conduction_band_eV": 0.92}, {"charges": "0/-1", "above_valence_band_eV": 0.04, "below_conduction_band_eV": 0.89, "kind": "shallow acceptor"}], "formation_energy_with_fermi_level_at_valence_band_top_eV": {"+1": 1.82, "0": 1.83, "-1": 1.86}, "formation_energy_with_fermi_level_in_mid_gap_eV": 1.4, "growth_for_these_energies": {"favours_the_defect": "most", "chemical_potentials_from_elements_at_0_K_eV": {"H": -0.71}, "in_equilibrium_with": ["H₂ gas at 1000 K and 1 bar"]}}, "structure": {"cell": {"a": 7.05, "b": 7.276, "c": 8.221}, "sites": [["Ag", "4i", 0, 0, 0.3148], ["Ba", "2b", 0.5, 0, 0], ["Ge", "2d", 0, 0.5, 0], ["Se", "8k", 0.1927, 0.3081, 0.8377]], "relaxed_in": "r²SCAN+rVV10", "starting_structure": "a measured one from the Crystallography Open Database"}, "ground_state": {"method": "r²SCAN+rVV10", "program": "our DFT code", "energy_above_hull_meV_per_atom": 0, "magnetic_order": "none"}, "notes_on_the_results": {"notes": ["Aligned by the mean electrostatic potential, HSE06's valence-band top lies 0.30 eV below r²SCAN+rVV10's, and its conduction-band bottom 0.24 eV above r²SCAN+rVV10's, whose gap is 0.38 eV with the supercell's settings. Unless it is said below, a deep level stays put while those edges move, so its depth changes by that edge's shift.", "The level (0/−1) is shallow: no deeper state of its hole was found by a search that began in PBEsol, and a hydrogen-like model with a calculated band mass of 0.37 free-electron masses binds it by roughly 0.036 eV.", "At a charge of +1, it has 1 Se at 1.52 Å. At a charge of −1, it has 2 Ag at 1.80 Å and 1 Ba at 2.61 Å, and 2 Ag atoms have moved 0.9 to 1.1 Å towards it.", "The level (+1/0) lies so near the valence-band top that the charge +1 may not be stable. Only its likeliest places were calculated, so a lower one may have been missed. Only the nearest neighbours are listed, so longer bonds may be left out."]}, "run_times": {"this_property": ["Our DFT code, r²SCAN single point, 2 runs (8 atoms): 8 s (4×4×4 k-mesh) and 15 s (192 k-points) on 4 vCPUs (AMD EPYC).", "Our DFT code, r²SCAN single point with band energies, 3 runs (8 atoms): from 12 s (108 k-points, bands at 4 k-points) to 30 s (108 k-points, bands at 95 k-points) on 4 vCPUs (AMD EPYC), summing to 55 s.", "Our DFT code, HSE06 single point with band energies (8 atoms, 4×4×4 k-mesh, bands at 1 k-point): 70 s on 16 vCPUs (AMD EPYC).", "Our DFT code, HSE06 single point (8 atoms, 4×4×4 k-mesh): 31 s on 16 vCPUs (AMD EPYC).", "Our DFT code, r²SCAN DFPT permittivity and Born charges with their ground state (8 atoms, 45 k-points): 7.3 min on 4 vCPUs (AMD EPYC).", "Our DFT code, r²SCAN DFPT Γ-point phonons with their ground state (8 atoms, 45 k-points): 8.6 min on 16 vCPUs (AMD EPYC).", "pydefect, finite-size charge corrections, 11 runs: 2 s each on 4 vCPUs, summing to 22 s.", "Its runs, timed or not, include those on the perfect crystal, and any on an element, but not those behind its hull of competing phases."]}}